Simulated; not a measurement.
{"step": "Rh(acac)(CO)2* → Rh(CO)2* + acac*", "covered_by": "NH*, 9 in the cell, or 5.7 a nm²", "abbreviations": {"acac": "acetylacetonate, C5H7O2"}, "face": "Rh(111)", "about": "Part of a network of reactions for the thermal atomic layer deposition of Rh on itself. The slab was cut from the crystal at rev-vdW-DF2's lattice (a = 3.811 Å), and is 6.6 Å thick, with its lowest 50% of atoms held. In rev-vdW-DF2's tests of this slab with Cl, CO and an adatom, a finer k-mesh than the energies' moved an energy of adsorption by up to 0.01 eV (0.6%), a wider cell (where the site was the same) by 0.04 eV (2.1%), and more held layers by 0.06 eV (3.0%), where the percentages are of those energies' mean size. The clean slab has no moment in rev-vdW-DF2, but r²SCAN+rVV10 has a magnetic state that is 3 meV an atom lower, which isn't used.", "method": "Plane-wave PAW DFT in our DFT code. rev-vdW-DF2 made the structures and vibrations, from starts that learned potentials proposed, and r²SCAN+rVV10, optB88-vdW and RPBE are single points on those structures. optB88-vdW is close kin to rev-vdW-DF2, so their agreement shows little. RPBE has no dispersion, so it binds large fragments too weakly, to the slab and to each other. A star marks what is adsorbed. Energies are electronic, with no zero-point energy unless they say so. PET-MAD ran with D3 dispersion. The slab is Rh100, with its lowest 50 atoms held, in a cell of 1.57 nm² by 25 Å, with a dipole correction. Its k-mesh is 2×2 shifted for structures and 3×3 for energies, which are extrapolated from a Gaussian smearing of 0.2 eV. Each energy had a search for lower electronic states. rev-vdW-DF2's also tested for a magnet, and the other methods have spin only where it found one. In a bond or a structure the slab's atoms are marked (s) and the layer's (l), and z is from the slab's highest atom under the layer alone. Atoms count as bonded within 1.22 times the sum of their covalent radii plus 0.1 Å, and hollows of different stacking aren't told apart. Wavenumbers are with the slab held still, so by the reduced mass the stretch of a bond to one of its atoms is too low, by up to about half where that atom is much the lighter. The layer is held still too, so the stretch of a heavy atom's bond to one of its light atoms can be several times too low. The layer's copies are spectators, and whatever the equation names is added to them. Every structure has that same count, which stay whole on the slab but are arranged anew, and its energy is taken against the layer alone, as its own search arranged it, which needn't be the lowest way. What is added can squeeze the spectators into the rest of a small cell, which can cost more than on a wide face at this coverage. Only a metal atom that is added, bare or in a complex, may bond to spectators, and not if one of its ligands is their like. Any other bond to one counts as another species, and so as another step. Whether such a layer would form, or last at a process's temperature, isn't tested here. Each reactant and product is at its lowest found, in a cell of its own with the whole layer. But Rh(acac)(CO)2* was sought by landing the free molecule, so a lower form may lie behind a barrier. A path may pass through such a form, and the values still count from the given one.", "the_layer_alone_in_rev-vdW-DF2": {"copies_by_their_bonds": {"N to 3 Rh": 9}}, "search": "The learned potential PET-MAD began 32 scans, tried tops in 144 further arrangements of the spectators, and refined the lowest. DFT tried 3 of its lowest paths, and a lower one may exist. Moves between sites, of the spectators too, are taken to be faster than the step.", "known_errors": ["Against 15 barriers of small molecules on Ru, Rh, Ir and NiAl, derived from measurements (three are those of functionals that match molecular beams, one of them RPBE), the mean absolute error was 0.41 eV (46% of the mean size) in rev-vdW-DF2, 0.50 (55%) in r²SCAN+rVV10, 0.35 (39%) in optB88-vdW and 0.16 (18%) in RPBE. On average rev-vdW-DF2 put the 7 from the gas 0.56 eV (77%) too low, the 5 splittings on the surface 0.29 eV (31%) too low and the 3 recombinations 0.28 eV (22%) too high. In rev-vdW-DF2, 29 differences between them of over 0.2 eV (0.87 on average) were 58% off, and 86% had the right sign. So rev-vdW-DF2 missed our pass mark (0.2 eV and 25%, with differences under 50% off and 85% right in sign). RPBE met it. Trends between faces are barely tested. No measured case had a halogen, a precursor or a large ligand, or was on Mo or a silicide.", "In all 26 whole reactions that were checked against tabulated enthalpies (of metal halides, carbonyls and RuO₄), all four methods put the way from the gaseous precursor to the film too far uphill, by a mean 1.6 to 1.9 eV a molecule (47% to 57% of the mean size). Their spread doesn't show this error, and how it's shared among the steps is unknown.", "That check is of clean faces. Among spectators only two values were checked, water's binding among O on Ru and CO's barrier to burning among O on Rh (with 0.44 of a layer, against the measured 0.5), and the mean absolute error was 0.18 eV (20% of the mean size) in rev-vdW-DF2, 0.33 (37%) in r²SCAN+rVV10, 0.18 (21%) in optB88-vdW and 0.27 (30%) in RPBE. These are too few for a pass.", "A lower arrangement may exist. A fragment that is no step's reactant has seldom had such a start.", "Of 161 random states and tops on covered faces, a search twice as long from another seed found one lower by over 0.1 eV for 29 (18%), by 1.12 eV at most, and only a higher one for 25. It found one for 1 of the 2 that had none.", "In 14 random cases with no spin in the narrower cells, VASP's r²SCAN+rVV10 gave the saddles' heights over their two ends within 0.008 eV of this program's on average (1.0% of their mean size), and 0.04 eV at worst."], "outcome": "The top is a saddle that was converged on DFT's forces, with a negative curvature along its mode. DFT relaxations from its two sides gave the structures before and after it. Those could stop at 0.05 eV/Å, so either may be a shelf and no true minimum. It's the highest point of a path of several stages, not all of which DFT followed.", "top_above_the_reactants_eV": {"covered": {"rev-vdW-DF2": 1.75, "r²SCAN+rVV10": 1.57, "optB88-vdW": 1.8, "RPBE": 2.39, "range": "0.82 eV, 44% of their mean size (0.23 eV without RPBE)"}, "clean": {"rev-vdW-DF2": 0.96, "r²SCAN+rVV10": 0.95, "optB88-vdW": 0.98, "RPBE": 0.9}}, "top_above_the_free_molecule_eV": {"covered": {"rev-vdW-DF2": -0.67, "r²SCAN+rVV10": -1.38, "optB88-vdW": -0.72, "RPBE": 2.2, "range": "3.58 eV, 288% of their mean size (0.71 eV without RPBE)", "signs": "differ, but only by RPBE's"}, "clean": {"rev-vdW-DF2": -2.31, "r²SCAN+rVV10": -2.99, "optB88-vdW": -2.29, "RPBE": 0.23}}, "rise_of_the_top_from_the_clean_face_eV": {"rev-vdW-DF2": 1.64, "r²SCAN+rVV10": 1.62, "optB88-vdW": 1.56, "RPBE": 1.97, "range": "0.41 eV, 24% of their mean size (0.08 eV without RPBE)", "signs": "agree"}, "entrance": "PET-MAD pressed the molecule through the layer onto the slab and lifted it off in several ways, and DFT relaxed only the highest point of the lowest one or two, with the height of its centre held and springs that keep its bonds from stretching far, which can raise it. A point whose layer then moved by over 0.8 Å is passed over, so the easiest way in may be lower. It lay 3.1 Å from the slab, and at -0.61 eV against the free molecule in rev-vdW-DF2. So no clear barrier over the gas was seen, but the potential may hide one further in.", "rates": {"about": "By transition-state theory, at kT/h over the highest in free energy of the top and the two sides, with no tunnelling, diffusion or count of equivalent paths. Where two fragments meet, a constant is per site, and is to be multiplied by both coverages. The adsorbate's atoms vibrate harmonically on a rigid slab, with imaginary modes and those under 50 cm⁻¹ raised to that, which understates the entropy of what is loosely bound. They leave out the layer's own vibrations and the entropy of its arrangements. The products apart have no energy here, so no rise to them is counted.", "°C": [200, 300, 400], "forward": {"rev-vdW-DF2_zero_point_change_to_the_top_eV": -0.08, "rev-vdW-DF2_prefactor_over_the_top_at_300_°C_per_s": "6.6e+12", "log10_rate_constant_per_s": {"rev-vdW-DF2": [-5.0, -1.8, 0.4], "r²SCAN+rVV10": [-3.0, -0.2, 1.8], "optB88-vdW": [-5.6, -2.3, 0.0], "RPBE": [-11.8, -7.5, -4.4], "range": [8.8, 7.3, 6.2], "range_without_RPBE": [2.6, 2.1, 1.8]}}, "from_the_gas": {"about": "Of an ideal gas that is trapped at every collision, and then either leaves or takes this step, on 15 sites a nm². It assumes a free way to where the path begins, which may be a ready hole in the layer, so the real chance may be orders of magnitude lower.", "collisions_per_site_and_s_at_10_Pa": [5000.0, 4600.0, 4200.0], "log10_chance_per_collision_if_the_way_in_is_free": {"rev-vdW-DF2": [0.0, -0.2, -0.8], "r²SCAN+rVV10": [0.0, 0.0, 0.0], "optB88-vdW": [0.0, -0.1, -0.5], "RPBE": [-29.2, -25.1, -22.2], "range": [29.2, 25.1, 22.2], "range_without_RPBE": [0.0, 0.2, 0.8]}}}, "in_rev-vdW-DF2": {"apart": {"Rh(acac)(CO)2*": "Rh to 3 Rh; C to 1 Rh (×2)"}, "along_the_path": {"before": {"eV_against_the_top_on_the_structures_mesh": -0.76, "parting_Rh1–O7_Å": 2.08, "bonded": "Rh to 3 Rh; C to 1 Rh (×4); O to 1 Rh"}, "top": {"eV_against_the_top_on_the_structures_mesh": 0.0, "parting_Rh1–O7_Å": 2.67, "bonded": "Rh to 3 Rh; C to 1 Rh (×3); O to 1 Rh"}, "after": {"eV_against_the_top_on_the_structures_mesh": -0.26, "parting_Rh1–O7_Å": 3.91, "bonded": "Rh to 3 Rh; O to 1 Rh (×2); C to 1 Rh (×3)"}}, "at_the_top": {"bonds_to_the_slab_Å": {"Rh1–Rh(s)": [2.5, 2.79, 2.79], "C8–Rh(s)": [2.23], "O15–Rh(s)": [2.15], "C16–Rh(s)": [1.96], "C18–Rh(s)": [1.95]}, "own_bonds_Å": {"C2–C6": 1.52, "C6–O7": 1.25, "C6–C8": 1.49, "C8–C10": 1.44, "C10–C11": 1.51, "C10–O15": 1.28, "Rh1–C16": 1.97, "C16–O17": 1.2, "Rh1–C18": 1.97, "C18–O19": 1.2}, "bader_charge_e": -0.9, "bader_charges_e": {"Rh1": 0.35, "C2": -0.0, "C6": 0.85, "O7": -1.13, "C8": -0.13, "C10": 0.76, "C11": 0.01, "O15": -1.08, "C16": 0.8, "O17": -1.13, "C18": 0.8, "O19": -1.13}, "work_function_eV": {"the_layer_alone": 3.68, "with_it": 3.85}, "wavenumbers_cm-1": "88i 45 56 66 69 73 75 99 107 125 162 170 191 205 229 231 237 256 365 385 386 388 415 456 459 472 497 555 565 614 808 869 895 955 973 987 989 1133 1181 1318 1326 1342 1386 1398 1411 1420 1422 1507 1696 1721 2917 2922 2974 2984 3020 3035 3038", "to_the_nearest_spectators_Å": ["H5–H(l) 2.26", "O17–H(l) 2.47", "O19–H(l) 2.51"], "structure_Å": "Rh1 0.00 0.00 2.04; C2 -4.78 -0.17 3.07; H3 -5.80 -0.09 2.66; H4 -4.82 0.08 4.15; H5 -4.41 -1.20 2.96; C6 -3.82 0.79 2.41; O7 -2.60 0.49 2.37; C8 -4.38 2.13 2.11; H9 -5.39 2.27 2.53; C10 -3.51 3.27 2.25; C11 -3.98 4.49 3.02; H12 -3.60 4.41 4.05; H13 -5.08 4.55 3.04; H14 -3.57 5.41 2.56; O15 -2.27 3.23 1.93; C16 1.88 0.57 2.01; O17 2.58 0.78 2.95; C18 0.52 -1.90 2.00; O19 0.70 -2.61 2.94; Rh(s) 0.58 -1.87 0.04; Rh(s) -0.77 0.46 -0.29; Rh(s) 1.90 0.47 0.05; Rh(s) -4.76 2.74 0.00; Rh(s) -2.09 2.75 -0.16; H(l) -6.01 -2.59 2.18; H(l) 4.55 2.05 2.16; H(l) 0.60 -5.00 2.18"}}, "run_times": ["a search for a fragment's layers with the learned potential PET-MAD (162 atoms): 2,649 s on 16 vCPUs (AMD EPYC).", "anneals by molecular dynamics, and relaxations with a learned potential, and not DFT (118 atoms): 111 s on one shared H100.", "relaxations with a learned potential, and not DFT (118 atoms): 1 s on one shared H100.", "rev-vdW-DF2 relaxation of a slab in our DFT code, 4 runs (118 atoms): 83 to 121 s each on 16 vCPUs (AMD EPYC).", "rev-vdW-DF2 single point on a slab in our DFT code, with a search for lower electronic states, 4 runs (118 to 137 atoms): 56 to 1,741 s each on 16 vCPUs (AMD EPYC).", "a search for a fragment's poses with the learned potential PET-MAD (119 atoms): 940 s on 16 vCPUs (AMD EPYC).", "a search for a step's saddles with the learned potential PET-MAD, 2 runs (119 to 137 atoms): 2,220 to 5,443 s each on 16 vCPUs (AMD EPYC).", "a search for a fragment's poses among spectators with the learned potential PET-MAD (137 atoms): 1,206 s on 16 vCPUs (AMD EPYC).", "rev-vdW-DF2 search for a saddle and its ends in our DFT code, with the learned potential PET-MAD choosing the steps (137 atoms): 2,640 s on 16 vCPUs (AMD EPYC).", "r²SCAN+rVV10 single point on a slab in our DFT code, with a search for lower electronic states, 2 runs (118 to 137 atoms): 341 to 570 s each on 16 vCPUs (AMD EPYC).", "optB88-vdW single point on a slab in our DFT code, with a search for lower electronic states, 2 runs (118 to 137 atoms): 131 to 199 s each on 16 vCPUs (AMD EPYC).", "RPBE single point on a slab in our DFT code, with a search for lower electronic states, 2 runs (118 to 137 atoms): 106 to 127 s each on 16 vCPUs (AMD EPYC).", "rev-vdW-DF2 force constants of an adsorbate by finite differences in our DFT code, 4 runs (137 atoms): 1,349 to 1,543 s each on 16 vCPUs (AMD EPYC)."]}